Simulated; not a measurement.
{"formula": "AcBeBrF4", "space_group": "C2/m", "property": "band gap", "method": {"name": "HSE06, without phonons or spin–orbit coupling, but for the values that name the coupling", "program": "dft"}, "notes": ["The change that spin–orbit coupling makes to the gap is from HSE06 made self-consistent with it.", "Coordinates of k are in the reciprocal axes of the conventional cell."], "structure": {"cell": {"a": 10.466, "b": 7.269, "c": 6.909, "beta": 102.79}, "sites": [["Be", "4i", 0.1293, 0, 0.2507], ["Ac", "4i", 0.2567, 0, 0.8348], ["Br", "4i", 0.4622, 0, 0.2435], ["F", "4i", 0.0184, 0, 0.7724], ["F", "4i", 0.1998, 0, 0.4701], ["F", "8j", 0.1749, 0.1684, 0.1333]], "relaxed_in": "r²SCAN", "starting_structure": "a calculated one from the Alexandria database"}, "values": {"band_gap_eV": 5.29, "gap_type": "indirect, but nearly direct", "valence_top_at": "zone-boundary point k = (1, 0, 0)", "conduction_bottom_at": "Γ", "least_direct_gap_eV": 5.31, "least_direct_gap_at": "Γ", "band_gap_with_spin_orbit_eV": 5.26, "least_direct_gap_with_spin_orbit_eV": 5.28}, "ground_state": {"method": "r²SCAN", "program": "dft", "energy_above_hull_meV_per_atom": 63, "band_gap_eV": 4.64, "band_gap_with_spin_orbit_eV": 4.62, "magnetic_order": "none"}, "notes_on_the_results": {"on_the_method": {"known_error": "In our tests on ten ionic halides to which it gave 4 to 6 eV, HSE06 was 1.1 to 2.6 eV narrower than the measured band gap."}}, "run_times": {"this_property": ["HSE06 single point with band energies, 2 runs (14 atoms): 12 s (18 k-points, bands at 1 k-point) and 19 s (3×3×3 k-mesh, bands at 2 k-points) on 16 vCPUs (Intel Xeon).", "HSE06+SOC single point with band energies (14 atoms, 18 k-points, bands at 1 k-point): 6.8 min on 32 vCPUs (Intel Xeon).", "Together these used 3.8 vCPU-hours."]}}